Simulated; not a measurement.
{"formula": "NaAlO2", "space_group": "P4_12_12", "property": "dielectric response", "method": {"name": "r²SCAN perturbation theory, at 0 K", "program": "dft", "known_error": "In our tests against measurements, in r²SCAN, electronic permittivities of main-group and closed-shell compounds were typically 4% too high (65 crystals), and static ones under 20 were 4% off (85, mostly measured at room temperature)."}, "notes": ["The indices and the reflectance, at normal incidence, hold well below the gap and above the vibrations, and the polarisability is by Clausius and Mossotti's relation. A single permittivity is a mean over directions, and the single index and the reflectance follow from the mean electronic permittivity. The principal indices are listed lowest first, and the birefringence is their spread.", "Tensors have x along a and y in the plane of a and b, and a Born tensor is that of the atom at its site's listed position, with a row for each direction of the field.", "The listed frequencies are harmonic, at Γ and transverse, with each degenerate set given once. Stability away from Γ wasn't calculated.", "The static permittivity is for a cell that keeps its shape, so it leaves out any part from a piezoelectric strain.", "The remaining notes are on the crystal's structure and ground state.", "The gap in r²SCAN is typically 20 to 30% too narrow, by our tests."], "structure": {"cell": {"a": 5.308, "c": 7.055}, "sites": [["Na", "4a", 0.2069, 0.2069, 0], ["Al", "4a", 0.8092, 0.8092, 0], ["O", "8b", 0.1336, 0.7702, 0.9523]], "relaxed_in": "r²SCAN", "starting_structure": "a calculated one from the Materials Cloud three-dimensional crystals database, as copied in the data set Massive Atomic Diversity"}, "values": {"static_permittivity": 6.03, "electronic_permittivity": 2.48, "ionic_permittivity": 3.55, "refractive_index": 1.57, "principal_refractive_indices": [1.564, 1.579, 1.579], "birefringence": 0.015, "reflectance_below_the_gap": 0.05, "electronic_polarisability_Å3_per_formula_unit": 3.92, "static_permittivity_tensor": [[6.77, 0, 0], [0, 6.77, 0], [0, 0, 4.55]], "electronic_permittivity_tensor": [[2.49, 0, 0], [0, 2.49, 0], [0, 0, 2.45]], "born_charges_e": [{"site": "Na", "mean": 1.04, "tensor": [[1.05, 0, 0], [0, 1.05, 0], [0, 0, 1.02]]}, {"site": "Al", "mean": 2.45, "tensor": [[2.46, 0.01, 0.06], [0.01, 2.46, -0.06], [-0.13, 0.13, 2.41]]}, {"site": "O", "mean": -1.74, "tensor": [[-2.11, 0.13, 0.39], [0.15, -1.41, -0.09], [0.38, -0.14, -1.72]]}], "infrared_active_frequencies_cm-1": [145, 153, 166, 237, 256, 268, 284, 310, 366, 452, 465, 499, 634, 647, 814, 821, 879], "permittivity_that_each_adds": [0.13, 1.2, 0.03, 0.47, 0.0, 0.01, 0.27, 0.02, 0.1, 0.3, 0.1, 0.24, 0.11, 0.0, 0.19, 0.38, 0.01], "other_optical_frequencies_cm-1": [60, 149, 174, 196, 209, 257, 269, 273, 347, 374, 439, 441, 603, 626, 817, 822, 840], "highest_polar_longitudinal_frequency_cm-1": 930}, "measured": ["Measured on NaAlO2 (Pna21): refractive index 1.566 (at 589 nm)."], "ground_state": {"method": "r²SCAN", "program": "dft", "energy_above_hull_meV_per_atom": 0, "magnetic_order": "none"}, "notes_on_the_results": {"notes": ["Of the 3.55 that the ions add to the mean permittivity, 1.20 comes from the vibration at 153 cm⁻¹ (kinetic energy 70% Na and 23% O), 0.47 from that at 237 cm⁻¹ (84% Na and 11% O) and 0.38 from that at 821 cm⁻¹ (75% O and 25% Al). The lowest vibration that adds 0.1 or more is at 145 cm⁻¹ (53% Na, 34% O and 13% Al), and adds 0.13. The polar vibrations' mean frequency, weighted by what each adds and taken over inverse squares, is 217 cm⁻¹.", "The lowest optical vibration's kinetic energy is 71% Na and 22% O, and the highest one's 77% O and 23% Al."]}, "run_times": {"this_property": ["r²SCAN DFPT Γ-point phonons, permittivity and Born charges with their ground state (16 atoms, 54 k-points, further k-points of its own for the field's response): 18 s on 16 vCPUs (AMD EPYC)."]}}